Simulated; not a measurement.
{"formula": "KAg(NO3)2", "space_group": "C2/c", "property": "refractive index and optical absorption", "method": {"name": "r²SCAN by independent particles, moved to HSE06's gap, without excitons, local fields, phonons or spin–orbit coupling", "program": "dft", "known_error": "In our tests on 54 crystals with direct gaps over 1.2 eV, it missed the refractive index measured below the gap by 3% on average, while Abbe numbers were about a quarter too high, and absorption near the edge was often only half the measured."}, "notes": ["Local fields, which are strong in a molecule or a molecular ion, would lower the index most along its bonds, and can halve the birefringence.", "The onsets share the error of HSE06's gap. In our tests on 80 compounds of Cu or Ag, HSE06 missed the measured gap by 0.35 eV on average, and was usually too narrow.", "Coordinates of k are in the reciprocal axes of the conventional cell.", "The remaining notes are on the crystal's structure and ground state.", "r²SCAN puts Cu's and Ag's filled d levels too high, so such a compound's gap is typically 0.8 to 1.5 eV too narrow, and can close."], "structure": {"cell": {"a": 9.234, "b": 10.049, "c": 6.562, "beta": 107.23}, "sites": [["K", "4e", 0, 0.1105, 0.25], ["Ag", "4e", 0, 0.6387, 0.25], ["N", "8f", 0.2324, 0.3953, 0.1952], ["O", "8f", 0.136, 0.3089, 0.1068], ["O", "8f", 0.1428, 0.1396, 0.6789], ["O", "8f", 0.2051, 0.4836, 0.6549]], "relaxed_in": "r²SCAN", "starting_structure": "a calculated one from the Alexandria database"}, "values": {"refractive_index_at_long_wavelengths": 1.66, "electronic_permittivity": 2.75, "refractive_index_at_589_nm": 1.69, "refractive_index_at_589_nm_by_polarisation": {"at 23° from c": 1.46, "along b": 1.78, "at 40° from a": 1.8}, "birefringence_at_long_wavelengths": 0.313, "birefringence_at_589_nm": 0.341, "abbe_number": 27, "onset_of_direct_absorption_at_1_per_μm_eV": 4.14, "onset_above_band_gap_eV": 0.2, "onset_of_direct_absorption_at_10_per_μm_eV": 4.7, "direct_absorption_at_589_nm_per_μm": 0, "efficiency_of_an_ideal_solar_cell_0.5_μm_thick_by_direct_absorption_percent": 0.0}, "ground_state": {"method": "r²SCAN", "program": "dft", "energy_above_hull_meV_per_atom": 23, "magnetic_order": "none"}, "notes_on_the_results": {"notes": ["Every transition is moved up by 1.41 eV, which makes the least direct gap 4.01 eV, as in HSE06. The band gap in HSE06 is 3.94 eV, and without phonons nothing is absorbed between the two.", "The transition across r²SCAN's least direct gap, at the zone-boundary point k = (0, 1, 0), is forbidden or nearly so: its Kane energy 2|p|²/m is under 0.01 eV. The first transition at that point whose mean Kane energy is 1 eV or more lies 2.25 eV higher.", "Some polarisation reaches 1 per μm at 4.08 eV, and at 4.31 eV all of them do, a spread of 0.22 eV. The first polarisation lies at 48° from a and the last at 26° from c, 85° apart.", "Up to 11 eV, the mean ε₂, smoothed by 0.1 eV, has peaks of 1.8 at 5.3 eV, 3.0 at 7.5 eV and 1.0 at 10.3 eV.", "The remaining notes are on the crystal's structure and ground state.", "The crystal lies 23 meV per atom above another structure of this formula, a measured one (COD 1509419) in space group P2_1/c."]}, "run_times": {"this_property": ["HSE06 single point with band energies (20 atoms, 45 k-points, bands at 5 k-points): 52 s on 16 vCPUs (Intel Xeon).", "r²SCAN single point with independent-particle optics (20 atoms, 60 k-points, 136 bands, k·p interpolation between the k-points): 90 s on 4 vCPUs (Intel Xeon).", "r²SCAN single point with independent-particle optics (20 atoms, 60 k-points, 1 k-point for the optics, 33 empty bands): 32 s on 4 vCPUs (Intel Xeon).", "Together these used 22 vCPU-minutes."]}}